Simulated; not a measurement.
{"formula": "RbFeMo2O8", "space_group": "P-3m1", "property": "the electronic and static permittivities, Born charges and optical vibrations at Γ", "method": {"name": "the dielectric response, starting from the crystal as relaxed in PBEsol", "program": "our DFT code", "run_in": "PBEsol", "as_run": ["Our DFT code calculated the response to a field and the vibrations at Γ by perturbation theory in PBEsol, for the relaxed crystal, in its magnetic order and averaged over that order's domains."], "by_quantity": ["birefringence: PBEsol, of the electrons alone, at long wavelengths; in size", "refractive index: PBEsol, of the electrons alone, at long wavelengths"], "in_general": "Perturbation theory gives the electronic permittivity and, except in most magnets, the Born charges. Where it can't take the ground state's functional, another stands in. Harmonic vibrations give the ions' part. Against measurements, r²SCAN's electronic permittivity was typically 5% off (HSE06's 2%), at worst 31% high or 66% low, and the top frequency 3%. Across 120 crystals, r²SCAN's static permittivity was typically 4% off below 20, and 21% above. Our DFT code gives the electrons' response and force constants. A repeat uses VASP. Our own scripts take slopes where runs give only forces or Berry phases, impose symmetry and sum rules, find the modes, and apply Gonze and Lee's formulas.", "caveats": ["In our tests r²SCAN's ε∞ was 7% above measurement in GaAs, but 29% in Cu₂O, whose band edge has d states."]}, "notes": ["Our DFT code calculated the response to a field and the vibrations at Γ by perturbation theory in PBEsol, for the relaxed crystal, in its magnetic order and averaged over that order's domains."], "caution": "Some of these results are doubtful; see the notes after them.", "values": {"electronic_permittivity": 4.45, "static_permittivity": 11.7, "refractive_index": 2.11, "birefringence": 0.329, "lowest_optical_vibration_at_Γ_in_cm⁻¹": 19, "highest_vibration_at_Γ_without_the_longitudinal_shift_in_cm⁻¹": 946, "highest_vibration_at_Γ_with_the_longitudinal_shift_in_cm⁻¹": 951}, "structure": {"cell": {"a": 5.692, "c": 7.459}, "sites": [["Rb", "1a", 0, 0, 0], ["Fe", "1b", 0, 0, 0.5], ["Mo", "2d", "1/3", "2/3", 0.2688], ["O", "2d", "1/3", "2/3", 0.0375], ["O", "6i", 0.1615, 0.8385, 0.3425]], "relaxed_in": "PBEsol", "starting_structure": "a calculated one from the Materials Project"}, "notes_on_the_results": {"notes": ["Electronic permittivity ε∞, with the ions held: 4.90 in the plane of a and b and 3.55 along c, with a mean of 4.45. Well below the gap and above the vibrations, the mean gives a refractive index of 2.110, and the birefringence is 0.329, with the lower index for a field along c. In PBEsol, whose gaps are usually too narrow, the least direct gap is only 1.05 eV, so the index and the figures that follow from it may be too large. In our tests r²SCAN's ε∞ was 7% above measurement in GaAs, but 29% in Cu₂O, whose band edge has d states.", "Born charges in e, as means over directions: Rb +1.31 (principal values +1.21, +1.21 and +1.52), Fe +5.61 (principal values +4.08, +6.37 and +6.37), Mo +4.40 (principal values +3.58, +4.82 and +4.82), O1 −1.32 (principal values −2.73, −0.61 and −0.61), O2 −2.18 (principal values −5.03, −0.77 and −0.75).", "Static permittivity, with the ions free and the cell held: 14.2 in the plane of a and b and 6.80 along c, with a mean of 11.7. Of the 7.27 that the ions add to the mean, 4.09 comes from the vibration at 212 cm⁻¹ (kinetic energy 77% Fe and 20% O) and 1.17 from that at 769 cm⁻¹ (79% O and 21% Mo). The lowest vibration that adds 0.1 or more is at 54 cm⁻¹ (79% Rb), and adds 0.30. The polar vibrations' mean frequency, weighted by what each adds and taken over inverse squares, is 161 cm⁻¹.", "Optical vibrations at Γ, without the longitudinal shift, run from 19 to 946 cm⁻¹, and number 33. The lowest one's kinetic energy is 100% O, and the highest one's 98% O. With the field that a long polar wave brings, the highest frequency in any direction is 951 cm⁻¹, and that vibration's kinetic energy is 88% O and 12% Mo.", "The lowest frequency is too near zero to tell whether the crystal would distort, since for such a vibration a real one under 20 cm⁻¹ can't be told from an imaginary one."], "on_the_method": {"caveats": ["In PBEsol, whose gaps are usually too narrow, the least direct gap is only 1.05 eV, so the index and the figures that follow from it may be too large.", "The lowest frequency is too near zero to tell whether the crystal would distort, since for such a vibration a real one under 20 cm⁻¹ can't be told from an imaginary one."]}}, "run_times": {"this_calculation": ["Our DFT code, PBEsol DFPT Γ-point phonons, permittivity and Born charges with their ground state (24 atoms, 72 k-points, 288-point k-mesh for the field's response in a reduced basis, spin-polarised): 55 min on 16 vCPUs (AMD EPYC)."]}}